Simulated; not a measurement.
{"material": "amorphous Si₅₇Ba₂₇B₁₆ oxynitride with 55% N", "nominal_atomic_percent": {"B": 6.97, "Ba": 11.77, "N": 31.03, "O": 25.38, "Si": 24.85}, "how_its_cells_were_made": "The learned potential PET-MAD-S 1.6 cooled 6 melts of about 100 atoms (starting temperature 4000 to 4500 K) at 110 to 120 K/ps, with its pressure corrected to DFT's, to 45% of their starting temperature, and then to 300 K in a few ps. VASP, in r²SCAN+rVV10 without spin, then relaxed each glass's atoms and volume at 0 K. Springs kept the hot anions from pairing. So fast a quench leaves more disorder than a real glass has, and the composition may really crystallise or unmix.", "caution": "Some of these results are doubtful; see the notes after them.", "cell": "Number 4 of 6. One cell's values scatter about the glass's.", "atoms_in_the_cell": {"B": 7, "Ba": 12, "N": 31, "O": 24, "Si": 24}, "structure": {"method": "A learned potential's quench, last relaxed in r²SCAN+rVV10 by our DFT code.", "cubic_cell_side_angstrom": 11.432, "positions_angstrom": {"B": [[11.42, 9.82, 1.48], [6.54, 10.67, 10.89], [5.69, 2.63, 8.9], [5.61, 9.17, 4.89], [10.48, 5.87, 3.48], [6.67, 7.54, 3.21], [6.95, 5.61, 1.56]], "Ba": [[5.0, 0.25, 6.6], [1.91, 6.88, 3.31], [1.87, 9.6, 6.56], [4.67, 3.18, 3.51], [10.58, 4.3, 6.88], [7.71, 0.15, 3.96], [4.37, 7.1, 0.51], [7.84, 2.78, 0.43], [2.58, 1.22, 9.61], [8.96, 8.22, 1.36], [1.04, 7.48, 9.87], [9.91, 0.39, 8.38]], "N": [[0.18, 1.12, 1.05], [10.37, 10.28, 2.16], [7.92, 7.19, 3.76], [1.87, 2.79, 0.34], [9.07, 7.88, 6.16], [6.34, 6.92, 7.02], [4.32, 5.0, 6.4], [9.49, 5.36, 4.49], [2.9, 0.12, 0.88], [7.7, 10.07, 10.71], [8.2, 8.94, 8.15], [10.28, 6.38, 11.4], [2.12, 1.97, 3.03], [3.25, 9.0, 2.16], [5.72, 8.49, 3.61], [5.62, 8.63, 9.31], [3.19, 9.13, 10.78], [4.32, 3.25, 8.63], [0.62, 2.63, 5.5], [7.75, 4.74, 2.25], [5.24, 11.03, 10.92], [6.55, 9.48, 5.87], [10.16, 6.81, 8.62], [0.91, 9.29, 0.7], [6.45, 5.06, 4.65], [7.84, 7.28, 10.33], [5.51, 5.84, 9.42], [10.74, 7.27, 3.68], [2.09, 4.86, 7.65], [5.34, 11.01, 2.42], [6.5, 1.76, 8.22]], "O": [[6.47, 5.3, 0.28], [11.07, 5.17, 2.44], [11.01, 9.24, 7.8], [5.97, 3.32, 10.15], [3.54, 4.75, 10.86], [8.89, 2.29, 6.97], [1.78, 0.42, 5.2], [10.63, 3.69, 0.36], [8.95, 1.12, 1.97], [2.26, 7.06, 5.81], [11.29, 2.0, 9.88], [6.44, 6.89, 1.95], [3.76, 10.53, 8.51], [10.98, 0.95, 3.66], [1.26, 5.41, 0.41], [6.65, 1.93, 5.5], [5.09, 1.94, 1.13], [3.66, 7.23, 7.97], [1.06, 0.7, 7.67], [8.38, 4.94, 9.88], [4.34, 9.85, 4.74], [3.26, 4.84, 1.97], [3.03, 2.27, 6.71], [6.93, 4.17, 7.1]], "Si": [[5.26, 7.2, 8.35], [7.36, 8.78, 9.62], [7.29, 2.54, 6.9], [4.52, 9.66, 3.02], [0.16, 2.42, 11.38], [7.43, 8.3, 6.68], [10.44, 0.55, 2.16], [3.37, 3.8, 7.3], [2.98, 6.09, 6.86], [7.01, 5.79, 10.24], [1.87, 1.41, 1.5], [2.51, 4.32, 0.66], [6.06, 5.29, 6.24], [1.53, 1.57, 6.4], [2.55, 9.79, 0.8], [4.37, 9.8, 9.82], [7.86, 5.33, 3.84], [4.67, 0.39, 1.1], [9.36, 7.17, 4.68], [9.36, 6.35, 9.99], [4.72, 4.37, 9.82], [9.77, 8.2, 7.74], [0.97, 1.61, 4.17], [11.08, 5.2, 0.8]]}}, "density": {"method": "The volume that VASP's r²SCAN+rVV10 gave after the learned potential's quench.", "known_error": "It was 4% from the measured density (root mean square) in 45 oxide glasses and dense films.", "g_per_cm3": 3.57}, "thermal_conductivity": {"method": "Calculated by the harmonic theory of Allen and Feldman, in r²SCAN+rVV10 without spin, by our plane-wave PAW DFT code. That relaxed the cell's atoms again at its volume, to 0.003 eV/Å, and found its force constants by perturbation theory, at 500 eV and Γ. They were interpolated to 4×4×4 wavevectors, with the long-ranged forces of the Born charges. A mode's diffusivity sums its couplings to the others by the heat flux, and we gave that sum's delta function a Gaussian's standard deviation of 1.5 meV, which is four spacings of the lower half of the modes. The modes have Bose–Einstein statistics, and the structure is frozen at every temperature. Anharmonicity, the long free paths of sound waves, any electrons' heat and a film's interfaces are left out.", "known_error": "It usually reads low, and it failed its check on films. For about 55 bulk oxide glasses at room temperature, it gave a median 0.8 of the measured value, and 0.65 to 1.1 for eight in ten. About a quarter of those were measured as diffusivities, which we multiplied by our own heat capacities. For 19 oxide and nitride films the median was 0.8 too, but that range was 0.5 to 1.6, and it predicted the changes between one laboratory's films no better than assuming none. In–Zn and In–Ga–Zn oxides read 0.45 to 0.75, and no oxide of Hf or Zr could be checked. Other temperatures are nearly unchecked, and the cold values can be much lower still, as Si₃N₄'s was at 100 K.", "at_300_k_w_per_m_k": 0.536, "along_x_y_and_z_at_300_k_w_per_m_k": [0.503, 0.43, 0.676], "by_temperature_w_per_m_k": {"100 K": 0.288, "150 K": 0.38, "200 K": 0.447, "250 K": 0.497, "300 K": 0.536, "400 K": 0.59, "500 K": 0.624, "600 K": 0.646}}, "dielectric_response": {"method": "Perturbation theory in r²SCAN+rVV10 by our DFT code, on a shifted 2×2×2 mesh, with the ions' part from the harmonic modes at Γ. One soft mode can dominate that part in a cell.", "known_error": "These weren't themselves checked against measurements. In 356 oxide cells both constants were a median 2% above those of a method in VASP, whose static constant erred by about 25% against measured oxides. That one was 1.6 to 1.8 times too high for five of nine films with much La or Zr, and only 0.4 to 0.6 of the four highest measured constants, those of Nb₂O₅, SrTa₂O₆, LaLuO₃ and a bismuth borate.", "electronic_dielectric_constant": 3.21, "static_dielectric_constant": 9.33, "mean_born_charges_e": {"B": 1.72, "Ba": 2.68, "N": -2.22, "O": -1.96, "Si": 2.98}}, "notes_on_the_results": {"caution": ["In this cell, as last relaxed in r²SCAN+rVV10 by our DFT code, boron has only two neighbours within 2 Å at 2 of 7 sites. The learned potential's fast quench often leaves such atoms, which a real glass needn't have. In r²SCAN+rVV10, cells with them typically have a harmonic mode at 1,800 to 2,100 cm⁻¹, which cells without them lack."]}, "run_times": ["r²SCAN+rVV10 relaxation, perturbation theory with a field and Allen–Feldman sums in our DFT code (98 atoms): 511 s on 16 vCPUs (AMD EPYC)."]}